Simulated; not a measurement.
{"fragment": "RhCl3", "formula": "RhCl3", "covered_by": "CH3CH(CH2)CH3*, 3 in the cell, or 3.0 a nm²", "abbreviations": {"CH3CH(CH2)CH3": "isobutyl, C4H9"}, "face": "RhAl(110)", "about": "Part of a network of reactions for the thermal atomic layer deposition of RhAl on itself. The slab was cut from the crystal at rev-vdW-DF2's lattice (a = 2.990 Å), and is 6.4 Å thick, with its lowest 50% of atoms held and Al and Rh outermost. In rev-vdW-DF2 it had the lowest surface energy of 8 endings of 5 low-index faces that aren't polar, each in its smallest cell, at chemical potentials midway between those of the film's equilibria with its two neighbouring solids. In rev-vdW-DF2's tests of this slab with Cl, CO and an adatom, a finer k-mesh than the energies' moved an energy of adsorption by up to 0.04 eV (2.3%), a wider cell (where the site was the same) by 0.009 eV (0.5%), and more held layers by 0.06 eV (3.7%), where the percentages are of those energies' mean size.", "method": "Plane-wave PAW DFT in our DFT code. rev-vdW-DF2 made the structures and vibrations, from starts that learned potentials proposed, and r²SCAN+rVV10, optB88-vdW and RPBE are single points on those structures. optB88-vdW is close kin to rev-vdW-DF2, so their agreement shows little. RPBE has no dispersion, so it binds large fragments too weakly, to the slab and to each other. A star marks what is adsorbed. Energies are electronic, with no zero-point energy unless they say so. PET-MAD ran with D3 dispersion. The slab is Al32Rh32, with its lowest 32 atoms held, in a cell of 1.01 nm² by 25 Å, with a dipole correction. Its k-mesh is 2×2 shifted for structures and 3×3 for energies, which are extrapolated from a Gaussian smearing of 0.2 eV. Each energy had a search for lower electronic states. rev-vdW-DF2's also tested for a magnet, and the other methods have spin only where it found one. In a bond or a structure the slab's atoms are marked (s) and the layer's (l), and z is from the slab's highest atom under the layer alone. Atoms count as bonded within 1.22 times the sum of their covalent radii plus 0.1 Å, and hollows of different stacking aren't told apart. Wavenumbers are with the slab held still, so by the reduced mass the stretch of a bond to one of its atoms is too low, by up to about half where that atom is much the lighter. The layer is held still too, so the stretch of a heavy atom's bond to one of its light atoms can be several times too low. The layer's copies are spectators, and whatever the equation names is added to them. Every structure has that same count, which stay whole on the slab but are arranged anew, and its energy is taken against the layer alone, as its own search arranged it, which needn't be the lowest way. What is added can squeeze the spectators into the rest of a small cell, which can cost more than on a wide face at this coverage. Only a metal atom that is added, bare or in a complex, may bond to spectators, and not if one of its ligands is their like. Any other bond to one counts as another species, and so as another step. Whether such a layer would form, or last at a process's temperature, isn't tested here.", "the_layer_alone_in_rev-vdW-DF2": {"copies_by_their_bonds": {"C to 1 Rh": 3}}, "known_errors": ["Against 9 binding energies of H, O and small molecules on Ru, Rh and Ir, derived from measurements, the mean absolute error was 0.33 eV (29% of the mean size) in rev-vdW-DF2, 0.49 (43%) in r²SCAN+rVV10, 0.33 (29%) in optB88-vdW and 0.29 (25%) in RPBE. In rev-vdW-DF2, all of them were too strong. RPBE's error is mostly that of NH₃ and two alkanes, which it binds too weakly or not at all. In rev-vdW-DF2, 7 differences between them of over 0.2 eV (0.61 on average) were 25% off, and 100% had the right sign. So rev-vdW-DF2 missed our pass mark (0.2 eV and 25%, with differences under 50% off and 85% right in sign). Trends between faces are barely tested. No measured case had a halogen, a precursor or a large ligand, or was on Mo or a compound.", "In all 26 whole reactions that were checked against tabulated enthalpies (of metal halides, carbonyls and RuO₄), all four methods put the way from the gaseous precursor to the film too far uphill, by a mean 1.6 to 1.9 eV a molecule (47% to 57% of the mean size). Their spread doesn't show this error, and how it's shared among the steps is unknown.", "That check is of clean faces. Among spectators only two values were checked, water's binding among O on Ru and CO's barrier to burning among O on Rh (with 0.44 of a layer, against the measured 0.5), and the mean absolute error was 0.18 eV (20% of the mean size) in rev-vdW-DF2, 0.33 (37%) in r²SCAN+rVV10, 0.18 (21%) in optB88-vdW and 0.27 (30%) in RPBE. These are too few for a pass.", "A lower arrangement may exist. A fragment that is no step's reactant has seldom had such a start.", "Of 161 random states and tops on covered faces, a search twice as long from another seed found one lower by over 0.1 eV for 29 (18%), by 1.12 eV at most, and only a higher one for 25. It found one for 1 of the 2 that had none.", "In 14 random cases with no spin in the narrower cells, VASP's r²SCAN+rVV10 gave the saddles' heights over their two ends within 0.008 eV of this program's on average (1.0% of their mean size), and 0.04 eV at worst."], "search": "The learned potential PET-MAD relaxed 56 starts, and then 32 changes to the lowest. The starts brought the free molecule down onto the layer or into a hole in it, or took its poses from the clean face, so a lower form may lie behind a barrier. Some were set aside, as it broke up (26 starts); a spectator rose out of contact with the slab (1 start). Another learned potential relaxed the lowest again. DFT relaxed 5 of the proposed structures.", "reaction": "RhCl3(g) → RhCl3*", "its_energy_eV": {"covered": {"rev-vdW-DF2": -4.65, "r²SCAN+rVV10": -4.98, "optB88-vdW": -4.69, "RPBE": -2.39, "range": "2.59 eV, 62% of their mean size (0.33 eV without RPBE)", "signs": "agree"}, "clean": {"rev-vdW-DF2": -4.64, "r²SCAN+rVV10": -4.97, "optB88-vdW": -4.6, "RPBE": -3.01}}, "rise_from_the_clean_face_eV": {"rev-vdW-DF2": -0.01, "r²SCAN+rVV10": 0.0, "optB88-vdW": -0.09, "RPBE": 0.62, "range": "0.71 eV, 394% of their mean size (0.09 eV without RPBE)", "signs": "differ, but only by RPBE's"}, "entrance": "PET-MAD pressed the molecule through the layer onto the slab and lifted it off in several ways, and DFT relaxed only the highest point of the lowest one or two, with the height of its centre held and springs that keep its bonds from stretching far, which can raise it. A point whose layer then moved by over 0.8 Å is passed over, so the easiest way in may be lower. It lay 4.5 Å from the slab, and at -0.62 eV against the free molecule in rev-vdW-DF2. So no clear barrier over the gas was seen, but the potential may hide one further in. The layer moved by up to 0.6 Å in that relaxation, so a point further in may lie higher.", "in_rev-vdW-DF2": {"bonded": "Rh to 2 Al and 2 Rh; Cl to 1 Rh (×2)", "bonded_on_the_clean_face": "Rh to 2 Al and 1 Rh; Cl to 1 Rh; Cl to 1 Al and 1 Rh (×2)", "bonds_to_the_slab_Å": {"Rh1–Al(s)": [2.46, 2.53], "Rh1–Rh(s)": [2.86, 3.0], "Cl3–Rh(s)": [2.4], "Cl4–Rh(s)": [2.41]}, "own_bonds_Å": {"Rh1–Cl2": 2.32, "Rh1–Cl3": 2.39, "Rh1–Cl4": 2.37}, "bader_charge_e": -1.56, "bader_charges_e": {"Rh1": -0.27, "Cl2": -0.46, "Cl3": -0.41, "Cl4": -0.42}, "work_function_eV": {"the_layer_alone": 4.27, "with_it": 5.11}, "wavenumbers_cm-1": "51 59 84 111 128 142 157 225 234 250 259 303", "to_the_nearest_spectators_Å": ["Cl3–H(l) 2.68", "Rh1–H(l) 2.86", "Rh1–C(l) 3.60"], "structure_Å": "Rh1 0.00 0.00 1.93; Cl2 0.27 0.40 4.20; Cl3 -2.06 1.15 2.30; Cl4 1.89 -1.40 2.24; Al(s) 0.79 1.37 0.05; Al(s) -1.02 -1.27 0.00; Rh(s) -1.84 1.25 -0.09; Rh(s) 1.59 -1.18 -0.14; H(l) -4.08 2.92 2.35; H(l) -0.05 2.81 2.46; C(l) -2.19 -2.45 3.41"}, "doubts": ["Some of these results are doubtful; see the notes after them."], "notes_on_the_results": {"doubts": ["In rev-vdW-DF2 1 of 5 starts of RhCl3* didn't stay as they were. The lowest of those became RhCl2* + Cl*, 0.31 eV below the given state, which may be short-lived.", "On PET-MAD 26 of 56 starts of RhCl3* broke up, so it may split where it reaches the slab, as most of those starts put it in a ready hole in the layer. Its state is only the lowest that stayed whole.", "In rev-vdW-DF2 3 of 6 starts of RhCl3* on the clean face didn't stay as they were. The lowest of those became RhCl2* + Cl*, 0.70 eV below the given state, which may be short-lived.", "On PET-MAD 102 of 112 starts of RhCl3* on the clean face broke up, so it may split as it lands. Its state is only the lowest that stayed whole."]}, "run_times": ["a search for a fragment's layers with the learned potential PET-MAD (168 atoms): 3,981 s on 16 vCPUs (AMD EPYC).", "anneals by molecular dynamics, and relaxations with a learned potential, and not DFT (103 atoms): 115 s on one shared H100.", "relaxations with a learned potential, and not DFT, 2 runs (103 to 107 atoms): 2 to 3 s each on one shared H100.", "rev-vdW-DF2 relaxation of a slab in our DFT code, 10 runs (103 to 107 atoms): 120 to 724 s each on 16 vCPUs (AMD EPYC, Intel Xeon).", "rev-vdW-DF2 single point on a slab in our DFT code, with a search for lower electronic states, 5 runs (103 to 107 atoms): 24 to 564 s each on 16 vCPUs (AMD EPYC, Intel Xeon).", "a search for a fragment's poses with the learned potential PET-MAD (68 atoms): 1,139 s on 16 vCPUs (Intel Xeon).", "a search for a fragment's poses among spectators with the learned potential PET-MAD (107 atoms): 1,256 s on 16 vCPUs (Intel Xeon).", "r²SCAN+rVV10 single point on a slab in our DFT code, with a search for lower electronic states, 3 runs (103 to 107 atoms): 108 to 256 s each on 16 vCPUs (AMD EPYC, Intel Xeon).", "optB88-vdW single point on a slab in our DFT code, with a search for lower electronic states, 3 runs (103 to 107 atoms): 52 to 71 s each on 16 vCPUs (AMD EPYC, Intel Xeon).", "RPBE single point on a slab in our DFT code, with a search for lower electronic states, 3 runs (103 to 107 atoms): 44 to 110 s each on 16 vCPUs (AMD EPYC, Intel Xeon).", "rev-vdW-DF2 force constants of an adsorbate by finite differences in our DFT code (107 atoms): 572 s on 16 vCPUs (Intel Xeon).", "rev-vdW-DF2 relaxation with a molecule's height held in our DFT code, with the learned potential PET-MAD choosing the steps, 2 runs (107 atoms): 418 to 546 s each on 16 vCPUs (AMD EPYC, Intel Xeon).", "rev-vdW-DF2 single point on a slab in our DFT code, with a search for lower electronic states (107 atoms): 303 s on 32 vCPUs (Intel Xeon).", "r²SCAN+rVV10 single point on a slab in our DFT code, with a search for lower electronic states (107 atoms): 252 s on 32 vCPUs (AMD EPYC).", "optB88-vdW single point on a slab in our DFT code, with a search for lower electronic states (107 atoms): 109 s on 32 vCPUs (AMD EPYC).", "RPBE single point on a slab in our DFT code, with a search for lower electronic states (107 atoms): 86 s on 32 vCPUs (AMD EPYC)."]}